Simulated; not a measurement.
{"formula": "K2Pb(OH)6", "space_group": "R-3", "property": "Seebeck coefficient against doping and temperature", "of": {"carriers": "holes"}, "method": {"name": "Boltzmann equation at a constant relaxation time, on HSE06's bands with spin–orbit coupling, as our own script fitted them to its levels and r²SCAN's", "program": "The DFT code and BoltzTraP2 26.3.1", "known_error": "In our only tests with gaps over 1 eV in r²SCAN, on three oxides and TiCoSb, whose gaps reach 2.2 eV, it fell short of all 14 measured coefficients, typically by a third."}, "notes": ["BoltzTraP2 interpolated the bands from 178 k-points that symmetry leaves distinct, and misses further points near the edges by about 1 meV.", "Each mass is that of one parabolic band with as many holes and the same conductivity or Seebeck coefficient.", "The values without an axis are for grains of all orientations side by side.", "While one sign of carrier conducts, the coefficient depends on how the relaxation time changes with energy, and not on its length. The second set of values has scattering in proportion to the density of states, which in doped crystals missed measurements by more, nearly always falling short, and sometimes had the wrong sign.", "Doping only moves the Fermi level in the static crystal's bands, which is crude at 10²¹ per cm³. Phonon drag and polarons are left out, and whether the crystal can be so doped or so heated isn't calculated.", "The remaining notes are on the crystal's structure and ground state.", "The gap in r²SCAN is typically 20 to 30% too narrow, by our tests."], "caution": "Some of these results are doubtful; see the notes after them.", "values": {"net_doping_per_cm3": [1e+18, 1e+19, 1e+20, 1e+21], "seebeck_coefficient_microvolt_per_K": {"300 K": [786, 587, 389, 193], "600 K": [831, 633, 434, 235], "900 K": [853, 655, 456, 256]}, "seebeck_coefficient_with_scattering_by_density_of_states_microvolt_per_K": {"300 K": [761, 563, 366, 180], "600 K": [841, 643, 444, 249], "900 K": [872, 674, 475, 277]}, "seebeck_coefficient_by_axis_microvolt_per_K": {"a": {"300 K": [786, 588, 390, 196], "600 K": [837, 638, 440, 241], "900 K": [860, 662, 463, 263]}, "c": {"300 K": [785, 587, 389, 191], "600 K": [828, 629, 431, 230], "900 K": [848, 650, 451, 251]}}, "conductivity_over_relaxation_time_1e18_per_ohm_m_s": {"300 K": [0.0067, 0.067, 0.67, 6.3], "600 K": [0.0053, 0.053, 0.52, 5.0], "900 K": [0.0044, 0.044, 0.44, 4.3]}, "conductivity_over_relaxation_time_by_axis_1e18_per_ohm_m_s": {"a": {"300 K": [0.004, 0.04, 0.4, 3.8], "600 K": [0.0032, 0.032, 0.32, 3.1], "900 K": [0.0028, 0.028, 0.28, 2.7]}, "c": {"300 K": [0.012, 0.12, 1.2, 12], "600 K": [0.0093, 0.093, 0.93, 8.9], "900 K": [0.0077, 0.077, 0.76, 7.4]}}, "fermi_level_below_the_valence_band_top_eV": {"300 K": [-0.18, -0.12, -0.06, 0.01], "600 K": [-0.41, -0.29, -0.17, -0.04], "900 K": [-0.65, -0.47, -0.29, -0.1]}, "conductivity_mass_in_electron_masses": {"300 K": [4.2, 4.2, 4.2, 4.4], "600 K": [5.3, 5.4, 5.4, 5.6], "900 K": [6.4, 6.4, 6.4, 6.6]}, "seebeck_mass_in_electron_masses": {"300 K": [9.6, 9.6, 9.6, 9.0], "600 K": [6.8, 6.8, 6.8, 6.4], "900 K": [5.4, 5.4, 5.4, 5.1]}, "highest_power_factor_over_relaxation_time_1e10_W_per_m_K2_s": {"300 K": 24, "600 K": 28, "900 K": 28}, "doping_at_that_power_factor_per_cm3": {"300 K": 1e+21, "600 K": 1e+21, "900 K": 1e+21}, "seebeck_coefficient_at_that_power_factor_microvolt_per_K": {"300 K": 193, "600 K": 235, "900 K": 256}, "gap_of_these_bands_eV": 3.8}, "structure": {"cell": {"a": 6.641, "c": 12.839}, "sites": [["K", "6c", 0, 0, 0.2875], ["Pb", "3a", 0, 0, 0], ["O", "18f", 0.0293, 0.4472, 0.762], ["H", "18f", 0.0018, 0.449, 0.1953]], "relaxed_in": "r²SCAN", "starting_structure": "a calculated one from the Materials Project"}, "ground_state": {"method": "r²SCAN", "program": "dft", "energy_above_hull_meV_per_atom": 0, "magnetic_order": "none"}, "notes_on_the_results": {"notes": ["The bands are r²SCAN's, corrected by a fit to HSE06's own levels at 54 k-points. Near the edges the fit misses a point that is left out of it by about 5 meV, on average.", "The bands have a gap of 3.80 eV, against a gap of 2.82 eV in r²SCAN with spin–orbit coupling.", "Within 0.3 eV of their top, the valence bands have maxima at Γ (one valley, shared by 2 bands).", "The highest power factor is sought among the dopings of 10¹⁷ to 10²¹ per cm³ that give the coefficient the carriers' own sign, and leave the Fermi level within 0.5 eV of the gap. At 300, 600 and 900 K it is still rising at one of those limits."]}, "run_times": {"this_property": ["r²SCAN+SOC single point with band energies, 5 runs (15 atoms, 4×4×4 k-mesh): from 6 s (bands at 6 k-points) to 11 s (bands at 86 k-points) on 16 vCPUs (AMD EPYC), summing to 46 s.", "Gaussian-process model of a hybrid's correction to the bands, 3 runs: 1 to 2 s each on 4 vCPUs (Intel Xeon), summing to 4 s.", "HSE06+SOC single point with band energies, 2 runs (15 atoms, 3×3×3 k-mesh, light settings): 76 s (bands at 20 k-points) and 1.7 min (bands at 28 k-points) on 16 vCPUs (AMD EPYC).", "BoltzTraP2, band interpolation and Boltzmann transport (15 atoms, 9 bands, 178 irreducible k-points): 6 s on 4 vCPUs (Intel Xeon).", "BoltzTraP2, band interpolation and search for valleys (15 atoms, 9 bands, 178 irreducible k-points): 3 s on 4 vCPUs (Intel Xeon).", "Together these used 60 vCPU-minutes."]}}